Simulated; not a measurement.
{"formula": "NbRuSb", "space_group": "F-43m", "property": "point defect", "of": {"defect": "As on Sb's site"}, "method": {"name": "r²SCAN supercell at one k-point, searched from several starting structures in PBEsol, corrected for its size, and set against HSE06's band edges", "program": "VASP 6.6.1, with our DFT code for the band edges and the permittivity, and pydefect 0.10.1 for the correction", "known_error": "This sort of defect wasn't checked systematically, but donors' levels deeper than 0.1 eV were 0.4 eV from measured ones on average, and anion vacancies' 0.6 eV; formation energies were 0.5 eV off for Schottky and Frenkel pairs, nearly all in halides, and a like calculation of neutral oxygen vacancies was 0.8 eV off."}, "notes": ["An electron that might trap itself beside it wasn't sought. Only the nearest neighbours are listed, so longer bonds may be left out."], "caution": "The crystal's structure or ground state is in some doubt; see the notes after the results.", "structure": {"cell": {"a": 6.162}, "sites": [["Nb", "4a", 0, 0, 0], ["Ru", "4c", 0.25, 0.25, 0.25], ["Sb", "4b", 0.5, 0.5, 0.5]], "relaxed_in": "r²SCAN", "starting_structure": "a calculated one from the Materials Project"}, "values": {"host_band_gap_eV": 1.02, "stable_charges": [0], "transition_levels": [], "formation_energy_with_fermi_level_at_valence_band_top_eV": {"0": 0.24}, "formation_energy_with_fermi_level_in_mid_gap_eV": 0.24, "growth_for_these_energies": {"favours_the_defect": "most", "chemical_potentials_from_elements_at_0_K_eV": {"As": -0.57, "Sb": -0.35}, "in_equilibrium_with": ["solid NbRuAs (structure by analogy)"]}}, "ground_state": {"method": "r²SCAN", "program": "our DFT code", "energy_above_hull_meV_per_atom": 0, "magnetic_order": "none"}, "notes_on_the_results": {"notes": ["Charges from +2 to −2 were calculated, in a supercell of 48 atoms whose images lie 10.7 Å apart. There, at one mean-value k-point, away from Γ, VASP relaxed 13 defect structures with PBEsol, and then, with r²SCAN, the best at each charge that the defect held. A relaxation stops, often at its first step in the second functional, once it is predicted to gain under 4 meV more in the first or 8 meV in the second, and that gain is counted. One that runs out of steps may have up to 50 meV left. The size correction (after Kumagai and Oba) uses a static permittivity of 35.", "Aligned by the mean electrostatic potential, HSE06's valence-band top lies 0.29 eV below r²SCAN's, and its conduction-band bottom 0.17 eV above r²SCAN's, whose gap is 0.55 eV with the supercell's settings. These values leave out spin–orbit coupling, which narrows the ground state's gap by 0.02 eV. Unless it is said below, a deep level stays put while those edges move, so its depth changes by that edge's shift.", "The defect is neutral at every Fermi level, with no level in the gap.", "At a charge of 0, it has 4 Ru at 2.60 Å and 6 Nb at 3.04 Å, where Sb had 4 Ru at 2.67 Å and 6 Nb at 3.08 Å.", "The remaining notes are on the crystal's structure and ground state.", "Without spin–orbit coupling, a narrow gap in r²SCAN of a compound of Sb, Te, Hg or Tl can be too wide as well as too narrow."]}, "run_times": {"this_property": ["Our DFT code, r²SCAN single point (3 atoms, 6×6×6 k-mesh): 6 s on 4 vCPUs (AMD EPYC).", "Our DFT code, HSE06 single point with band energies (3 atoms, 6×6×6 k-mesh, bands at 3 k-points): 20 s on 16 vCPUs (AMD EPYC).", "Our DFT code, r²SCAN single point with band energies (3 atoms, 7×7×7 k-mesh, bands at 4 k-points): 5 s on 4 vCPUs (AMD EPYC).", "Our DFT code, r²SCAN DFPT Γ-point phonons, permittivity and Born charges with their ground state (3 atoms, 6×6×6 k-mesh, further k-points of its own for the field's response): 14 s on 4 vCPUs (AMD EPYC).", "pydefect, finite-size charge corrections, 12 runs: 2 to 3 s each on 4 vCPUs, summing to 29 s.", "Its runs, timed or not, include those on the perfect crystal, and any on an element, but not those behind its hull of competing phases."]}}